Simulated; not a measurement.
{"formula": "Ba2P2TeO9", "space_group": "P-1", "property": "point defect", "of": {"defect": "La on Ba's site", "site": ["Ba", "2i", 0.3673, 0.8052, 0.4173]}, "method": {"name": "r²SCAN supercell at one k-point, searched from several starting structures in PBEsol, corrected for its size, and set against HSE06's band edges", "program": "VASP 6.6.1, with our DFT code for the band edges and the permittivity, and pydefect 0.10.1 for the correction"}, "notes": ["Charges from +1 to −1 were calculated, in a supercell of 84 atoms whose images lie 10.3 Å apart. There, at one mean-value k-point, away from Γ, VASP relaxed twelve defect structures with PBEsol, and then, with r²SCAN, the best at each charge that the defect held. A relaxation stops, often at its first step in the second functional, once it is predicted to gain under 4 meV more in the first or 8 meV in the second, and that gain is counted. One that runs out of steps may have up to 50 meV left. The size correction (after Kumagai and Oba) uses a static permittivity of 8.0 to 15.3 by axis. Of two sites it is on the one that is lowest at a charge of +1, by 0.08 eV in PBEsol. Its other charges were started only there, and on another site its levels may differ.", "The band edges are HSE06's, by our DFT code, 5.2 eV apart. Aligned by the mean electrostatic potential, HSE06's valence-band top lies 0.75 eV below r²SCAN's, and its conduction-band bottom 0.31 eV above r²SCAN's, whose gap is 4.10 eV with the supercell's settings. These values leave out spin–orbit coupling, which narrows the ground state's gap by 0.03 eV. Unless it is said below, a deep level stays put while those edges move, so its depth changes by that edge's shift.", "This La has its usual valence at a charge of +1, so at −1 the last electrons may be trapped on the host's atoms beside it. Only the nearest neighbours are listed, so longer bonds may be left out.", "The remaining notes are on the crystal's structure and ground state.", "The gap in r²SCAN is typically 20 to 30% too narrow, by our tests."], "caution": "Some of these results are doubtful; see the notes after them.", "structure": {"cell": {"a": 6.955, "b": 7.407, "c": 8.934, "alpha": 76.84, "beta": 80.1, "gamma": 75.66}, "sites": [["Ba", "2i", 0.1027, 0.3834, 0.2434], ["Ba", "2i", 0.3673, 0.8052, 0.4173], ["P", "2i", 0.1381, 0.1213, 0.6463], ["P", "2i", 0.3775, 0.5193, 0.8172], ["Te", "2i", 0.3525, 0.8883, 0.9555], ["O", "2i", 0.0366, 0.7083, 0.3494], ["O", "2i", 0.0687, 0.9352, 0.6745], ["O", "2i", 0.199, 0.5261, 0.94], ["O", "2i", 0.2767, 0.1104, 0.7763], ["O", "2i", 0.2799, 0.149, 0.4942], ["O", "2i", 0.3302, 0.5211, 0.6568], ["O", "2i", 0.3792, 0.0726, 0.0998], ["O", "2i", 0.4476, 0.6544, 0.1439], ["O", "2i", 0.4688, 0.6999, 0.8051]], "relaxed_in": "r²SCAN", "starting_structure": "a calculated one from the Materials Project"}, "values": {"stable_charges": null, "transition_levels": null}, "ground_state": {"method": "r²SCAN", "program": "our DFT code", "energy_above_hull_meV_per_atom": 0, "magnetic_order": "none"}, "notes_on_the_results": {"notes": ["The defect's levels aren't settled, since at a charge of −1 a run didn't finish or didn't settle.", "The study goes on without counting those runs of the defect, so none of the numbers below is settled. As the Fermi level rises through the gap, the defect's charge goes from +1 to −1. (+1/−1) lies 3.38 eV above the valence-band top and 1.78 eV below the conduction-band bottom. It takes more than one electron at once (negative U), and there the charge 0 lies 0.49 eV higher. A missing state could only deepen the donor level.", "At a charge of +1, it has 9 O at 2.46 to 3.11 Å, where Ba had 9 O at 2.67 to 3.07 Å. At a charge of −1, it has 8 O at 2.37 to 2.69 Å, where Ba had 9 O at 2.67 to 3.07 Å (of which 1 O is now 3.59 Å away), and lies 0.3 Å off the site, and 2 O atoms have moved 0.8 to 0.9 Å off their sites.", "Formation energy, not settled: 0.51 eV with the Fermi level in mid-gap (−2.07 eV at the valence-band top and −0.48 eV at the conduction-band bottom), under the conditions of growth that favour the defect most, with chemical potentials, counted from the elements at 0 K, of −8.42 eV for La and −6.09 eV for Ba, in equilibrium with elemental Te, solid TeO₂ from the Materials Project and solid LaPO₄ from the Materials Project. Where the energy is below zero, the defect would form until it had moved the Fermi level.", "At a charge of −1 the defect can capture a hole from the valence-band top, which frees 2.89 eV. Its luminescence isn't settled, since its levels aren't, so these numbers are only for information. The atoms then move, by 4.6 amu^½ Å in mass-weighted distance, and give 1.12 eV to phonons, so the emission peaks at 1.77 eV. Of that relaxation, 0.35 eV is the correction for the cell's size, mostly for the ions' polarisation beyond it. The motion and its forces are only those within the cell. By the forces that set off that motion, the phonons' mean energy is 51 meV, and so the Huang–Rhys factor is 22. That makes the band 0.56 eV wide at half its height in the cold, and 0.65 eV at 300 K. The two states' parabolas cross 0.70 eV up, which is the classical barrier to capture without light. Any error in HSE06's gap passes into these energies. This capture is at the level (0/−1), 2.89 eV above the valence-band top and 2.28 eV below the conduction-band bottom. That isn't among the levels above, since the state at a charge of 0 misses being stable by 0.49 eV where it comes nearest. In that state, with one unpaired electron and 58% of the atoms' spin on one Te, it has 8 O at 2.38 to 2.66 Å, where Ba had 9 O at 2.67 to 3.07 Å (of which 1 O is now 3.60 Å away), and lies 0.3 Å off the site.", "At a charge of −1 at least one starting structure didn't settle, or rearranged the whole cell, and is left out. Where La has a partly filled d or f shell, its levels are less sure, since r²SCAN misplaces such a shell."], "on_the_method": {"known_error": "Twenty donors' levels were 0.15 eV from measured ones on average, but the seven deeper than 0.1 eV were 0.4 off and the worst 1.4; formation energies were 0.5 eV off for Schottky and Frenkel pairs, nearly all in halides, and a like calculation of neutral oxygen vacancies was 0.8 eV off."}}, "run_times": {"this_property": ["Our DFT code, r²SCAN single point (28 atoms, 24 k-points): 24 s on 4 vCPUs (AMD EPYC).", "Our DFT code, HSE06 single point with band energies (28 atoms, 18 k-points, bands at 3 k-points): 4.6 min on 16 vCPUs (AMD EPYC).", "Our DFT code, r²SCAN single point with band energies (28 atoms, 48 k-points, bands at 4 k-points): 13 s on 16 vCPUs (AMD EPYC).", "Our DFT code, r²SCAN DFPT Γ-point phonons, permittivity and Born charges with their ground state (28 atoms, 24 k-points, further k-points of its own for the field's response): 83 s on 16 vCPUs (AMD EPYC).", "pydefect, finite-size charge corrections, 11 runs: 2 to 3 s each on 4 vCPUs (AMD EPYC), summing to 29 s.", "Its runs, timed or not, include those on the perfect crystal, and any on an element, but not those behind its hull of competing phases."]}}